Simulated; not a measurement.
{"material": "amorphous SiO₂/largely crystalline HfO₂ with an oxide layer of 50% Nb and 50% Zr, at 10.9×10¹⁴ cations/cm²", "family": "thinner and thicker dipole layers between amorphous silica and largely crystalline hafnia", "design": {"dopant": "Zr", "codopant": "Nb", "share": 50, "cations": 12}, "added_cations_1e14_per_cm2": {"Nb": 5.44, "Zr": 5.44}, "method": "Learned potentials made this structure. NEP89 quenched the two films, and PET-MAD relaxed them, and then, with every mass set to 25 u, melted the middle of the stack at 5000 K, held it at 3200 K for 4.5 ps, cooled it to 1400 K in 9 ps and then to 100 K, and relaxed it. r²SCAN at 500 eV (PAW, Γ point, dipole correction) then relaxed it for up to 12 steps, towards 0.12 eV/Å. Atoms tagged 0 stayed where the potentials put them, and those tagged 2 moved as one body. The undoped stacks' and crystalline oxides' values were calculated beforehand in the DFT code, with the same PAW files. A threshold shift is the vacuum step of a blank, which is the same stack with a layer of HfO₂, less this stack's. The blank's layer has as many cations as this one. What HSE06 adds to the blank is taken from a blank with eight. No cell was tested for whether bonds still join the silica to the hafnia.", "check_against_measurements": "At this dose the method failed its check. With La, Al and Y, mean shifts from the blank were 0.37 V off, where predicting no shift gives 0.29, though the three came out in the measured order. From the stack with no layer, which wasn't the check's zero, they were 0.20 V off. The measured values were interpolated or scaled from other doses, and the other elements and quantities are unchecked at this one. No measured shift was compared for Nb. No measured shift was compared for Zr.", "limits": "There is no silicon channel, gate metal or fixed charge, and the layer was put at the interface by hand. The potentials have no explicit long-range electrostatics. PET-MAD's energies favour large dipoles more than r²SCAN's do, so it probably exaggerates differences between layers. The slab's free faces can set its gap. The melt's height is fixed by an assumed volume for each oxide, which the added thickness mostly repeats.", "note": "This is one small glass. Its step scatters from glass to glass by 0.6 to 1.2 V, depending on the layer, so only the mean of many is a prediction. A state's shares are as the DFT code divides it among the atoms, and another division would give other shares.", "zero_of_the_shifts": "The blank only adds HfO₂ to HfO₂, which should shift nothing, yet its vacuum step lies 0.41 ± 0.05 V from that of the stack with no layer, for an unknown cause. So the zero of these shifts is unsure by about that much, and those from the blank were mostly more negative than the measured ones. This layer's mean shift is negative from the blank and positive from the stack with no layer, so the calculation doesn't show which way it moves a threshold.", "threshold_shift_of_all_cells_V": {"mean": -0.252, "standard_error": 0.07, "cells": 127, "mean_from_the_stack_with_no_layer": 0.148}, "r2SCAN": {"vacuum_step_hafnia_less_silica_eV": -1.567, "slab_gap_eV": 3.632, "highest_filled_state_shares": {"Si": 0.0, "O": 0.95, "Hf": 0.04, "Nb": 0.0, "Zr": 0.0}, "lowest_empty_state_shares": {"Si": 0.0, "O": 0.33, "Hf": 0.06, "Nb": 0.48, "Zr": 0.13}, "threshold_shift_V": -0.509, "largest_force_left_eV_per_angstrom": 0.147, "dopants": {"Nb": {"effective_coordination_number": 4.84, "oxygen_bond_angstrom": 1.93, "share_of_its_oxygens_on_Si": 0.07, "share_of_its_oxygens_on_Hf": 0.57}, "Zr": {"effective_coordination_number": 4.89, "oxygen_bond_angstrom": 2.062, "share_of_its_oxygens_on_Si": 0.35, "share_of_its_oxygens_on_Hf": 0.23}}, "Si_O_Si_bridges": 43, "oxygens_on_one_Si": 10, "O_O_bonds": 0}, "structure_from_the_learned_potentials": {"cell_angstrom": [10.5, 10.5, 31.0], "elements": "Si Si Si O O Si O Si O O O O O Si O Si O Si O O O Si O O Si O O O O O Si Si Si O Si Si O Si O O O O Si O Si O O O O O Si Si O O O Si Si O O O Si O O Si O O O O O O O O Hf O O O Hf O O O O O O O O O O O Hf Hf O O O O Hf O Hf Hf Hf Hf Hf O O O O Hf O Hf O Hf Hf O O O O Hf O O Hf O Hf Hf Hf O O Hf Hf O Hf Hf O O O O Hf O O O O O O O O O O Nb O O Zr Zr O O O O Nb O Zr O O O O O O Nb O Nb O O O O O O O Nb Zr O O O Zr O Nb O Zr", "tags": "100000100111101010100010000011111100110000011010001111111110111101101000122212212212222111111221112121211212122211211122211221112212212111221221111111111111111111111111111111111111111", "positions_angstrom": [[3.287, 6.263, 11.894], [4.351, 6.326, 8.816], [2.448, 8.462, 7.967], [2.838, 4.144, 6.127], [7.627, 9.33, 5.269], [5.653, 1.527, 7.716], [5.313, 0.587, 8.954], [7.677, 0.293, 5.963], [6.146, 0.677, 6.397], [0.005, 3.611, 12.568], [7.075, 7.28, 12.458], [3.827, 6.192, 10.359], [2.745, 7.801, 12.115], [7.079, 5.138, 6.069], [8.68, 9.813, 11.932], [1.261, 4.443, 6.376], [1.521, 3.745, 10.356], [0.442, 7.311, 6.317], [4.364, 9.313, 10.685], [1.574, 8.473, 6.583], [0.241, 3.421, 5.575], [9.214, 2.897, 5.892], [6.485, 5.0, 11.217], [8.537, 1.519, 5.233], [8.112, 7.9, 5.899], [5.745, 7.101, 8.657], [7.882, 7.853, 7.52], [10.353, 6.924, 7.768], [9.479, 3.875, 10.132], [0.349, 0.082, 11.444], [0.118, 7.525, 9.263], [9.52, 10.14, 10.537], [7.568, 6.182, 11.392], [0.308, 6.104, 10.033], [7.291, 6.694, 8.509], [4.309, 4.074, 6.805], [4.735, 8.669, 13.305], [7.396, 7.097, 14.044], [3.362, 9.729, 8.315], [4.557, 2.524, 7.118], [8.149, 4.062, 5.508], [8.451, 0.153, 7.381], [8.473, 1.536, 8.25], [9.636, 8.734, 9.731], [4.004, 10.452, 9.592], [7.405, 5.312, 7.661], [1.519, 8.326, 9.274], [3.285, 7.091, 7.881], [7.002, 2.208, 8.319], [9.685, 7.836, 5.465], [3.708, 9.13, 12.158], [9.147, 3.959, 11.764], [7.994, 6.723, 9.933], [2.08, 5.259, 12.317], [7.946, 3.118, 12.525], [10.013, 10.252, 12.849], [3.399, 1.584, 11.876], [9.028, 0.927, 9.671], [9.531, 0.95, 13.81], [4.376, 4.826, 8.24], [1.494, 3.796, 11.974], [6.527, 8.2, 14.879], [9.475, 4.925, 18.078], [0.393, 4.541, 9.514], [0.984, 4.418, 7.996], [3.21, 1.179, 10.3], [3.257, 0.124, 12.604], [9.368, 2.627, 7.49], [9.177, 3.36, 15.551], [7.318, 6.586, 5.335], [1.026, 5.926, 5.739], [5.529, 4.662, 5.88], [2.921, 9.725, 16.854], [3.916, 6.396, 23.945], [6.403, 1.149, 25.704], [3.916, 9.895, 23.947], [6.675, 2.704, 21.666], [6.445, 6.396, 23.747], [1.198, 6.392, 23.768], [2.671, 4.417, 21.6], [6.402, 4.647, 25.701], [3.603, 1.142, 25.765], [4.725, 2.528, 12.075], [8.843, 8.143, 25.767], [1.157, 4.642, 25.724], [6.403, 8.152, 25.697], [9.172, 2.889, 23.953], [5.672, 2.948, 19.84], [6.62, 10.006, 21.588], [4.273, 8.127, 20.337], [5.313, 1.139, 22.157], [5.268, 8.105, 22.15], [3.104, 8.626, 18.601], [6.445, 9.903, 23.743], [2.454, 6.393, 25.348], [10.486, 8.261, 22.1], [1.684, 6.225, 21.694], [9.354, 4.586, 20.22], [10.29, 1.14, 24.248], [1.367, 7.525, 18.678], [7.696, 9.894, 25.332], [0.358, 6.447, 20.215], [1.199, 9.894, 23.767], [2.774, 0.893, 17.749], [3.024, 3.638, 18.921], [2.454, 2.891, 25.347], [5.313, 4.634, 22.02], [10.287, 4.64, 24.25], [7.818, 0.489, 17.884], [7.695, 6.393, 25.334], [2.454, 9.893, 25.348], [9.172, 9.892, 23.951], [0.094, 4.668, 22.078], [2.572, 8.37, 21.534], [6.447, 2.892, 23.745], [1.64, 2.113, 18.678], [0.412, 3.269, 19.959], [2.135, 1.27, 20.617], [7.695, 2.89, 25.334], [3.603, 8.143, 25.764], [5.034, 4.645, 24.228], [1.292, 2.843, 21.692], [6.788, 6.317, 21.679], [1.2, 2.887, 23.765], [3.918, 2.894, 23.949], [1.313, 10.023, 21.574], [4.298, 4.704, 20.17], [6.954, 3.588, 17.194], [5.033, 8.147, 24.226], [5.035, 1.145, 24.228], [10.487, 1.01, 18.16], [1.158, 8.144, 25.725], [8.841, 4.64, 25.765], [5.518, 9.624, 19.985], [10.288, 8.143, 24.25], [7.855, 4.456, 21.666], [0.505, 9.388, 19.859], [0.172, 1.141, 22.193], [1.159, 1.145, 25.725], [8.845, 1.14, 25.766], [3.759, 0.497, 15.29], [9.173, 6.392, 23.955], [3.602, 4.644, 25.763], [6.932, 7.367, 17.311], [5.491, 6.458, 20.176], [6.925, 2.274, 18.442], [9.771, 7.869, 18.498], [7.806, 8.189, 21.799], [10.49, 8.062, 15.333], [6.906, 9.453, 16.551], [4.467, 6.108, 15.84], [2.632, 8.237, 15.218], [2.267, 2.516, 12.542], [4.447, 5.777, 12.955], [9.588, 9.918, 18.199], [8.261, 2.956, 19.552], [8.102, 2.133, 14.398], [1.795, 6.092, 17.444], [6.875, 5.63, 14.602], [8.307, 6.385, 20.21], [4.901, 5.112, 18.127], [1.321, 3.437, 16.975], [4.814, 8.938, 16.472], [9.312, 8.018, 20.522], [8.9, 7.417, 14.416], [10.323, 4.509, 16.52], [0.964, 9.012, 17.077], [8.479, 9.583, 19.817], [8.982, 9.271, 16.396], [5.438, 1.28, 17.437], [7.768, 1.116, 21.479], [2.949, 6.377, 20.022], [0.205, 5.978, 15.471], [4.998, 1.747, 15.686], [5.696, 4.11, 12.812], [3.956, 3.299, 15.876], [8.874, 5.526, 12.075], [0.313, 9.204, 13.779], [3.193, 4.671, 17.132], [6.851, 0.632, 15.267], [4.401, 7.812, 14.956], [6.122, 2.88, 14.409], [6.323, 5.668, 16.732]]}, "structure_after_r2SCAN": {"cell_angstrom": [10.5, 10.5, 31.0], "elements": "Si Si Si O O Si O Si O O O O O Si O Si O Si O O O Si O O Si O O O O O Si Si Si O Si Si O Si O O O O Si O Si O O O O O Si Si O O O Si Si O O O Si O O Si O O O O O O O O Hf O O O Hf O O O O O O O O O O O Hf Hf O O O O Hf O Hf Hf Hf Hf Hf O O O O Hf O Hf O Hf Hf O O O O Hf O O Hf O Hf Hf Hf O O Hf Hf O Hf Hf O O O O Hf O O O O O O O O O O Nb O O Zr Zr O O O O Nb O Zr O O O O O O Nb O Nb O O O O O O O Nb Zr O O O Zr O Nb O Zr", "tags": "100000100111101010100010000011111100110000011010001111111110111101101000122212212212222111111221112121211212122211211122211221112212212111221221111111111111111111111111111111111111111", "positions_angstrom": [[3.411, 6.132, 11.927], [4.351, 6.326, 8.816], [2.448, 8.462, 7.967], [2.838, 4.144, 6.127], [7.627, 9.33, 5.269], [5.653, 1.527, 7.716], [5.313, 0.592, 8.963], [7.677, 0.293, 5.963], [6.146, 0.677, 6.397], [0.074, 3.585, 12.495], [7.329, 7.322, 12.596], [3.832, 6.167, 10.353], [2.964, 7.675, 12.269], [7.079, 5.138, 6.069], [8.935, 9.917, 12.026], [1.261, 4.443, 6.376], [1.613, 3.768, 10.345], [0.442, 7.311, 6.317], [4.416, 9.24, 10.667], [1.574, 8.473, 6.583], [0.241, 3.421, 5.575], [9.214, 2.897, 5.892], [6.627, 5.105, 11.14], [8.537, 1.519, 5.233], [8.112, 7.9, 5.899], [5.745, 7.101, 8.657], [7.882, 7.853, 7.52], [10.353, 6.924, 7.768], [9.561, 3.895, 10.046], [0.504, 0.265, 11.318], [0.123, 7.541, 9.267], [9.627, 10.213, 10.548], [7.703, 6.267, 11.429], [0.371, 6.127, 10.036], [7.291, 6.694, 8.509], [4.309, 4.074, 6.805], [5.055, 8.638, 13.217], [7.858, 7.555, 14.133], [3.362, 9.729, 8.315], [4.557, 2.524, 7.118], [8.149, 4.062, 5.508], [8.451, 0.153, 7.381], [8.473, 1.536, 8.25], [9.69, 8.788, 9.763], [4.03, 10.398, 9.597], [7.405, 5.312, 7.661], [1.531, 8.329, 9.274], [3.285, 7.091, 7.881], [7.002, 2.208, 8.319], [9.685, 7.836, 5.465], [3.876, 9.03, 12.188], [9.253, 4.0, 11.653], [8.036, 6.81, 9.928], [2.134, 5.218, 12.364], [8.048, 3.14, 12.35], [10.305, 10.495, 12.809], [3.441, 1.43, 11.885], [9.021, 0.951, 9.68], [9.801, 1.225, 13.725], [4.376, 4.826, 8.24], [1.592, 3.755, 11.963], [6.956, 8.736, 14.866], [9.719, 5.406, 18.003], [0.48, 4.574, 9.51], [0.984, 4.418, 7.996], [3.17, 1.057, 10.322], [3.334, -0.008, 12.649], [9.368, 2.627, 7.49], [9.601, 3.743, 15.497], [7.318, 6.586, 5.335], [1.026, 5.926, 5.739], [5.529, 4.662, 5.88], [3.395, 10.18, 16.904], [4.491, 6.793, 23.969], [6.978, 1.547, 25.728], [4.491, 10.293, 23.97], [7.127, 3.117, 21.686], [7.02, 6.794, 23.771], [1.773, 6.789, 23.792], [3.165, 4.84, 21.598], [6.977, 5.045, 25.725], [4.178, 1.539, 25.789], [4.863, 2.226, 11.978], [9.418, 8.541, 25.791], [1.732, 5.04, 25.748], [6.978, 8.55, 25.721], [9.747, 3.286, 23.976], [6.121, 3.365, 19.859], [7.207, 10.408, 21.59], [4.806, 8.557, 20.361], [5.861, 1.521, 22.182], [5.835, 8.493, 22.16], [3.589, 9.125, 18.656], [7.02, 10.3, 23.767], [3.029, 6.79, 25.372], [11.082, 8.563, 22.12], [2.153, 6.659, 21.701], [9.816, 4.997, 20.171], [10.865, 1.538, 24.271], [1.875, 7.969, 18.681], [8.27, 10.291, 25.356], [0.856, 6.829, 20.182], [1.774, 10.291, 23.79], [3.254, 1.448, 17.605], [3.488, 4.114, 18.914], [3.029, 3.289, 25.371], [5.832, 5.045, 22.045], [10.862, 5.038, 24.274], [8.342, 0.874, 17.965], [8.27, 6.791, 25.358], [3.029, 10.29, 25.372], [9.747, 10.289, 23.974], [0.607, 5.086, 22.093], [3.146, 8.852, 21.564], [7.022, 3.289, 23.768], [2.108, 2.592, 18.635], [0.886, 3.71, 19.954], [2.625, 1.72, 20.58], [8.27, 3.288, 25.357], [4.178, 8.54, 25.788], [5.609, 5.043, 24.252], [1.781, 3.28, 21.693], [7.299, 6.738, 21.694], [1.775, 3.285, 23.789], [4.493, 3.292, 23.972], [1.879, 10.466, 21.567], [4.778, 5.132, 20.186], [7.225, 3.843, 17.141], [5.608, 8.544, 24.25], [5.61, 1.543, 24.251], [11.011, 1.391, 18.207], [1.734, 8.542, 25.748], [9.416, 5.038, 25.789], [6.077, 10.036, 20.016], [10.863, 8.541, 24.274], [8.36, 4.834, 21.613], [1.024, 9.774, 19.912], [0.718, 1.548, 22.216], [1.734, 1.542, 25.748], [9.42, 1.537, 25.79], [4.32, 0.927, 15.205], [9.748, 6.79, 23.979], [4.176, 5.042, 25.786], [7.351, 7.98, 17.442], [6.005, 6.866, 20.191], [7.345, 2.627, 18.47], [10.257, 8.296, 18.536], [8.37, 8.59, 21.867], [10.884, 8.559, 15.334], [7.304, 10.006, 16.662], [5.033, 6.559, 15.858], [3.147, 8.735, 15.295], [2.383, 2.474, 12.521], [4.584, 5.407, 12.801], [10.076, 10.321, 18.235], [8.735, 3.405, 19.409], [8.484, 2.499, 14.35], [2.309, 6.61, 17.39], [7.64, 6.221, 15.065], [8.806, 6.816, 20.237], [5.362, 5.578, 18.166], [1.689, 3.968, 17.02], [5.284, 9.424, 16.572], [9.854, 8.418, 20.564], [9.357, 8.056, 14.219], [10.648, 4.949, 16.483], [1.435, 9.459, 17.117], [9.02, 10.006, 19.921], [9.441, 9.709, 16.438], [5.98, 1.438, 17.446], [8.267, 1.581, 21.378], [3.444, 6.84, 20.055], [0.492, 6.472, 15.519], [5.451, 2.188, 15.757], [5.84, 3.862, 12.492], [4.356, 3.686, 15.968], [9.022, 5.552, 12.032], [0.804, 9.656, 13.767], [3.677, 5.153, 17.132], [7.333, 1.117, 15.302], [4.913, 8.261, 15.062], [6.433, 3.251, 14.332], [6.942, 6.19, 16.948]]}, "run_times": ["melt and quench of 2 cells with the learned potential PET-MAD, 64 runs (183 atoms): 2,606 to 5,944 s each on 4 vCPUs (AMD EPYC, Intel Xeon).", "r²SCAN relaxation, 127 runs (183 atoms): 111 to 763 s each on 16 vCPUs (AMD EPYC, Intel Xeon).", "HSE06 single point, 4 runs (183 atoms): 611 to 882 s each on 16 vCPUs (AMD EPYC, Intel Xeon)."]}